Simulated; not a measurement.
{"formula": "Mg2ZnSe2S", "space_group": "Cmc2_1", "property": "point defect", "of": {"defect": "Al on Mg's site"}, "method": {"name": "DD-RSH-CAM supercell at one k-point, with the atoms held where r²SCAN left them after a search in PBEsol, and corrected for its size", "program": "VASP 6.6.1, with our DFT code for the band gap and the permittivities, and pydefect 0.10.1 for the correction", "known_error": "Seventeen donors' levels were 0.19 eV from measured ones on average, but the six deeper than 0.1 eV were 0.4 off and the worst 1.7."}, "notes": ["Charges from +1 to −1 were calculated, in a supercell of 48 atoms whose images lie 9.6 Å apart. There, at one mean-value k-point, away from Γ, VASP relaxed twelve defect structures with PBEsol, and then, with r²SCAN, the best at each charge that the defect held. A relaxation stops, often at its first step in the second functional, once it is predicted to gain under 4 meV more in the first or 8 meV in the second, and that gain is counted. One that runs out of steps may have up to 50 meV left. The size correction (after Kumagai and Oba) uses a static permittivity of 7.2 to 7.8 by axis.", "VASP then ran DD-RSH-CAM on four of the defect's structures and on the perfect cell, with the atoms held. Those are the states that were stable in r²SCAN or might become so, and the hybrid hasn't tested any other charge. The valence-band top is the perfect cell's highest level, moved by r²SCAN's step from its k-point to the true top, and the gap of 4.4 eV is DD-RSH-CAM's by our DFT code. DD-RSH-CAM's share of exact exchange falls from 100% at short range to 22% at long range, which is the inverse of the crystal's electronic permittivity, and is half way between at 0.4 Å.", "Only the nearest neighbours are listed, so longer bonds may be left out.", "The remaining notes are on the crystal's structure and ground state.", "The gap in r²SCAN is typically 20 to 30% too narrow, by our tests."], "caution": "Some of these results are doubtful; see the notes after them.", "values": {"host_band_gap_eV": 4.39, "stable_charges": [1, -1], "further_charges_may_be_stable": true, "transition_levels": [{"charges": "+1/-1", "above_valence_band_eV": 4.15, "below_conduction_band_eV": 0.24}]}, "structure": {"cell": {"a": 12.335, "b": 7.063, "c": 6.575}, "sites": [["Mg", "8b", 0.1598, 0.1744, 0], ["Zn", "4a", 0, 0.3483, 0.4813], ["Se", "8b", 0.1596, 0.1752, 0.6086], ["S", "4a", 0, 0.3472, 0.1233]], "relaxed_in": "r²SCAN", "starting_structure": "a calculated one from the Alexandria database"}, "ground_state": {"method": "r²SCAN", "program": "our DFT code", "energy_above_hull_meV_per_atom": 30, "magnetic_order": "none"}, "notes_on_the_results": {"notes": ["As the Fermi level rises through the gap, the defect's charge goes from +1 to −1. (+1/−1) lies 4.15 eV above the valence-band top and 0.24 eV below the conduction-band bottom. It takes more than one electron at once (negative U), and there the charge 0 lies 0.19 eV higher by a hydrogen-like estimate.", "Counting from the valence-band top, the study from r²SCAN's energies, in HSE06's gap of 3.5 eV, has (+1/0) at 3.42 eV; (0/−1) at 3.47 eV. That puts (+1/0) 0.11 eV and (0/−1) 0.06 eV below HSE06's conduction-band bottom. That study's energy at a charge of 0 isn't plain r²SCAN's, whose self-interaction tends to spread a carrier. The trapped electron's energy is taken from its orbital, as calculated in the same structure without that carrier. Not all of that study's levels are settled.", "At a charge of +1, it has 1 S at 2.31 Å and 3 Se at 2.42 Å, where Mg had 1 S at 2.46 Å and 3 Se at 2.57 Å. At a charge of −1, it has 1 S at 2.26 Å, 1 Zn at 2.39 Å and 2 Se at 2.46 to 2.50 Å, where Mg had 1 S at 2.46 Å and 3 Se at 2.57 Å (of which 1 Se is now 3.57 Å away), and lies 1.1 Å off the site, and one Zn atom has moved 1.1 Å off its site.", "A charge of 0 came out stable in r²SCAN, and here its energy is only an estimate, so the level that skips it may be false."]}, "run_times": {"this_property": ["Our DFT code, r²SCAN DFPT permittivity and Born charges with their ground state (12 atoms, 36 k-points, further k-points of its own for the field's response): 16 s on 16 vCPUs (AMD EPYC).", "Our DFT code, RPA@r²SCAN dielectric matrix at one q-point with its ground state (12 atoms, 4 k-points, 1,195 empty bands, 150 eV screening cutoff): 40 s on 16 vCPUs (AMD EPYC).", "Our DFT code, DD-RSH-CAM single point (12 atoms, 3×3×3 k-mesh): 55 s on 16 vCPUs (AMD EPYC).", "Our DFT code, r²SCAN single point (12 atoms, 36 k-points): 10 s on 4 vCPUs (AMD EPYC).", "Our DFT code, HSE06 single point (12 atoms, 3×3×3 k-mesh): 38 s on 16 vCPUs (AMD EPYC).", "Our DFT code, r²SCAN single point with band energies (12 atoms, 64 k-points, bands at 4 k-points): 14 s on 4 vCPUs (AMD EPYC).", "Our DFT code, r²SCAN DFPT Γ-point phonons, permittivity and Born charges with their ground state (12 atoms, 36 k-points, further k-points of its own for the field's response): 40 s on 16 vCPUs (AMD EPYC).", "pydefect, finite-size charge corrections, 21 runs: 2 to 5 s each on 4 vCPUs (AMD EPYC), summing to 64 s.", "Its runs, timed or not, include those on the perfect crystal, and the semilocal search for the defect's structures."]}}